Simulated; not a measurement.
{"material": "amorphous HfSiO₄", "defect": "O vacancy", "method": "These results are calculated by density functional theory, in the hybrid HSE06 unless a key names another functional. The film is modelled by 6 periodic cells, with no surface, which were chosen from 8 for a low energy, a wide gap and few dangling bonds. First the learned potential PET-MAD-S 1.6 quenched them from the melt at about 70 K/ps, with springs to keep hot anions from pairing. r²SCAN then aged each by keeping whichever of over 100 local disturbances lowered it, and r²SCAN+rVV10 relaxed it to zero stress. Plain r²SCAN then relaxed its atoms once more. Each site is a random O atom of a cell. The film only relaxes about the defect, and isn't melted or annealed with it. The search can move the defect by a bond or more, and to another place at each charge. Our plane-wave PAW DFT code relaxed each charge at fixed volume and spin, first in r²SCAN (500 eV) from distorted starts and from the neighbouring charges' structures, and then in HSE06 (450 eV) from the best of those, at Γ. Spin–orbit coupling and zero-point motion are left out. Charged cells have Kumagai and Oba's correction, and vertical levels that of Gake et al., both in our own code, with the film's dielectric constants from perturbation theory in r²SCAN, at Γ in one to three of its cells.", "known_error": "In our tests, mostly on vacancies, H and main-group guests in oxides and nitrides, a site's thermodynamic level in HSE06 moved by 0.05 eV in VASP at the same structures (root mean square), by 0.2 in a cell four times as large, and by 0.2 with 60% more starts, which moved a mean of six sites by 0.1. Most hardly moved, and a few by 1 eV or more. Those starts moved HSE06's vertical levels by 0.4 eV, and formation energies in both HSE06 and r²SCAN by 0.2, apart from two sites in Si₃N₄. Where we compared them, HSE06's gaps of such cells lay from about 1.5 eV under measured ones (SiO₂ and AlN) to about 1 over (Nb₂O₅), so whether a level near an edge is in a real film's gap isn't settled.", "check_against_measurements": "In HSE06, eleven vertical levels in amorphous oxides were 0.9 eV from measured absorption, photoemission and detrapping energies (root mean square), which misses our bar of 0.6, though an absorption also has the attraction that these leave out. The error in a change was 1.2 eV, against 2.1 for predicting none. HSE06's thermodynamic levels in two silicate glasses failed against redox potentials in melts: under 80% of pairs were in order, and changes were worse than predicting none. A melt compensates each charge and these cells don't, and the errors follow the defect's charge, by about 1 eV for each unit.", "definitions": "A level is the Fermi level at which two relaxed charges are equal in energy, whatever barrier lies between them. A vertical level keeps the atoms of its first charge, and has no attraction between electron and hole. Each method's edges are its own highest filled and lowest empty levels of the same cell with nothing added. They can be tail states, and they and the film's own traps can lie on the miscoordinated atoms that a fast quench leaves. U is the level at which a charge gains an electron less that at which it loses one. It is given only at sites where every carrier is on or beside the defect, so its mean needn't be the difference of the mean levels. A carrier counts as spread if under about half of it lies in a sphere of 15 atoms' volume. So small a cell can't hold a shallow, hydrogen-like state. A state with no unpaired electron is spin-restricted. Each method has its own state of each charge, which is the lowest that it found, except that one with a spread carrier has to be 0.7 eV lower to count, and one with a carrier trapped elsewhere 0.5 eV. Charges that weren't tried can be lower, as the film itself can trap further carriers. A bond is any contact within 0.45 Å of the covalent radii's sum that no third atom bridges at over 80°. Formation energies have the Fermi level at the method's own valence edge, and exchange atoms with O₂ molecules. They leave out what the glass itself gained, where undoing the defect shows a gain. That as first relaxed is of the vacancy where it was made, with no search. An atom's spin or share is that in its Voronoi cell.", "charges_tried": ["+2", "+1", "0", "−1", "−2"], "site": "4 of 12", "place_angstrom": [9.8, 1.26, 1.34], "bonds_of_the_O_that_was_there_in_r2scan": "Si at 1.60, Hf at 2.00 Å", "the_host_cells_atoms_by_number_of_bonds_in_r2scan": {"Hf": {"5": 4, "6": 9, "7": 5}, "O": {"2": 37, "3": 33, "4": 2}, "Si": {"4": 18}}, "structure_before_relaxing_made_from_the_r2scan_host": {"lattice_angstrom": [[11.671, 0.136, -0.065], [0.136, 11.793, 0.113], [-0.066, 0.114, 11.023]], "positions_angstrom": {"Hf1": [11.41, 11.2, 8.56], "Hf2": [4.65, 9.94, 5.41], "Hf3": [6.62, 8.73, 2.95], "Hf4": [5.67, 0.86, 3.98], "Hf5": [9.27, 8.8, 1.05], "Hf6": [10.23, 3.2, 1.16], "Hf7": [3.83, 8.27, 1.97], "Hf8": [5.29, 6.45, 5.55], "Hf9": [5.61, 5.52, 9.22], "Hf10": [6.31, 8.98, 8.08], "Hf11": [10.28, 2.3, 8.36], "Hf12": [6.39, 11.01, 0.47], "Hf13": [8.24, 10.66, 5.15], "Hf14": [5.71, 2.35, 0.66], "Hf15": [7.97, 11.83, 8.65], "Hf16": [9.15, 7.39, 5.7], "Hf17": [7.79, 4.68, 6.71], "Hf18": [9.25, 2.15, 4.93], "O19": [7.54, 10.64, 6.95], "O20": [0.67, 1.09, 8.43], "O21": [11.48, 3.58, 7.49], "O22": [1.17, 6.86, 9.68], "O23": [1.81, 2.32, 6.34], "O24": [0.93, 4.69, 5.54], "O25": [10.71, 7.82, 8.32], "O26": [3.38, 10.98, 4.02], "O27": [9.76, 3.53, 10.1], "O28": [8.96, 8.13, 10.3], "O29": [9.29, 5.88, 3.7], "O30": [0.27, 10.84, 6.74], "O31": [4.72, 10.29, 7.57], "O32": [9.98, 5.2, 1.3], "O33": [6.14, 0.87, 2.03], "O34": [3.28, 0.73, 7.89], "O35": [2.2, 9.01, 2.75], "O36": [5.1, 0.8, 10.74], "O37": [0.75, 9.47, 9.25], "O38": [7.55, 3.04, 0.27], "O39": [1.28, 7.79, 7.23], "O40": [2.63, 3.85, 2.88], "O41": [7.49, 4.55, 8.91], "O42": [5.82, 8.44, 6.19], "O43": [0.48, 3.04, 1.47], "O44": [7.77, 3.82, 4.8], "O45": [8.24, 8.19, 7.69], "O46": [6.71, 10.28, 9.63], "O47": [8.19, 11.91, 10.83], "O48": [2.85, 3.02, 0.34], "O49": [10.01, 11.86, 4.85], "O50": [3.21, 7.4, 0.32], "O51": [4.95, 3.49, 9.88], "O52": [6.02, 0.78, 8.04], "O53": [11.15, 2.63, 5.03], "O54": [9.58, 10.19, 8.83], "O55": [1.72, 5.28, 0.78], "O56": [2.62, 9.2, 5.48], "O57": [9.0, 2.96, 6.75], "O58": [11.02, 7.04, 5.2], "O59": [4.76, 8.36, 3.94], "O60": [8.16, 2.05, 8.95], "O61": [5.77, 5.23, 7.15], "O62": [3.35, 5.34, 9.81], "O63": [4.64, 2.51, 4.15], "O64": [10.49, 0.72, 9.95], "O65": [5.55, 7.44, 8.97], "O66": [5.17, 9.63, 1.46], "O67": [9.67, 0.57, 7.51], "O68": [6.45, 5.68, 0.0], "O69": [5.45, 6.95, 2.13], "O70": [7.2, 4.95, 2.42], "O71": [1.85, 6.92, 4.72], "O72": [10.32, 10.45, 0.78], "O73": [4.59, 5.15, 4.21], "O74": [0.56, 10.4, 4.23], "O75": [7.75, 9.99, 1.79], "O76": [9.26, 3.27, 3.03], "O77": [0.17, 5.55, 3.18], "O78": [9.28, 5.81, 6.89], "O79": [6.27, 10.54, 4.17], "O80": [7.31, 6.32, 5.37], "O81": [7.77, 7.42, 1.72], "O82": [2.49, 3.04, 8.75], "O83": [10.49, 7.73, 2.14], "O84": [10.0, 9.55, 5.61], "O85": [8.04, 8.71, 4.37], "O86": [7.51, 0.94, 4.7], "O87": [4.97, 3.69, 1.9], "O88": [4.8, 0.22, 5.76], "O89": [3.67, 6.99, 6.59], "Si90": [9.37, 8.56, 8.81], "Si91": [6.72, 6.18, 1.47], "Si92": [3.33, 3.66, 9.94], "Si93": [0.61, 7.98, 8.66], "Si94": [10.43, 6.18, 2.49], "Si95": [9.82, 11.92, 0.34], "Si96": [11.12, 10.73, 5.34], "Si97": [4.7, 0.16, 7.4], "Si98": [4.22, 3.85, 3.33], "Si99": [2.11, 9.98, 4.02], "Si100": [0.49, 3.26, 6.1], "Si101": [2.05, 1.76, 7.84], "Si102": [0.53, 5.99, 4.7], "Si103": [2.3, 6.34, 10.68], "Si104": [8.12, 3.38, 9.85], "Si105": [1.89, 3.8, 1.45], "Si106": [8.33, 4.56, 3.47], "Si107": [2.34, 7.66, 6.06]}}, "gap_in_hse06_ev": 5.93, "gap_in_r2scan_ev": 4.77, "levels": [{"charges": "+2/+1", "above_valence_edge_in_hse06_ev": 4.05, "below_conduction_edge_in_hse06_ev": 1.88, "above_valence_edge_in_r2scan_ev": 3.09}, {"charges": "+1/0", "above_valence_edge_in_hse06_ev": 2.68, "below_conduction_edge_in_hse06_ev": 3.25, "above_valence_edge_in_r2scan_ev": 1.98}, {"charges": "0/−1", "above_valence_edge_in_hse06_ev": 5.9, "below_conduction_edge_in_hse06_ev": 0.03, "above_valence_edge_in_r2scan_ev": 5.04}, {"charges": "−1/−2", "above_valence_edge_in_hse06_ev": 4.83, "below_conduction_edge_in_hse06_ev": 1.1, "above_valence_edge_in_r2scan_ev": 4.03}, {"charges": "+2/0", "above_valence_edge_in_hse06_ev": 3.37, "below_conduction_edge_in_hse06_ev": 2.57, "above_valence_edge_in_r2scan_ev": 2.54}, {"charges": "0/−2", "above_valence_edge_in_hse06_ev": 5.37, "below_conduction_edge_in_hse06_ev": 0.57, "above_valence_edge_in_r2scan_ev": 4.53}], "vertical_levels": [{"from_charge": "+1", "to_charge": "+2", "above_valence_edge_in_hse06_ev": 0.21, "below_conduction_edge_in_hse06_ev": 5.72}, {"from_charge": "+1", "to_charge": "0", "above_valence_edge_in_hse06_ev": 4.31, "below_conduction_edge_in_hse06_ev": 1.63}, {"from_charge": "0", "to_charge": "+1", "above_valence_edge_in_hse06_ev": 1.11, "below_conduction_edge_in_hse06_ev": 4.82}, {"from_charge": "−1", "to_charge": "0", "above_valence_edge_in_hse06_ev": 4.17, "below_conduction_edge_in_hse06_ev": 1.77}, {"from_charge": "−2", "to_charge": "−1", "above_valence_edge_in_hse06_ev": 2.75, "below_conduction_edge_in_hse06_ev": 3.19}], "u_by_charge_in_hse06_ev": {"+1": -1.37, "0": 3.22, "−1": -1.07}, "neutral_formation_energy_as_first_relaxed_in_hse06_ev": 5.65, "neutral_formation_energy_as_first_relaxed_in_r2scan_ev": 5.84, "states_in_hse06": [{"charge": "+2", "unpaired_electrons": 0, "lowest_of_the_charges_tried_at_fermi_levels": "below 3.37 eV", "formation_energy_in_hse06_ev": -1.08, "formation_energy_in_r2scan_ev": 0.76, "correction_included_in_hse06_ev": 0.39, "O_atoms_that_moved_over_1.2_angstrom_and_may_have_moved_the_defect": 1, "unpaired_electrons_tried_in_either_method": [0], "starts": {"HSE06": 1, "r²SCAN": 10}, "largest_force_ev_per_angstrom": 0.031, "relaxed_positions_of_atoms_that_moved_over_0.15_angstrom": {"Hf2": [4.6, 9.81, 5.54], "Hf4": [5.48, 0.78, 4.01], "Hf5": [9.37, 8.67, 0.92], "Hf6": [10.3, 2.99, 1.2], "Hf11": [10.1, 2.51, 8.29], "Hf12": [6.19, 11.1, 0.46], "Hf14": [5.45, 2.38, 0.69], "Hf15": [7.87, 11.86, 8.76], "Hf18": [9.15, 2.16, 4.8], "O19": [7.65, 10.75, 7.03], "O20": [0.57, 1.1, 8.7], "O23": [1.64, 2.16, 6.45], "O25": [10.83, 7.79, 8.23], "O27": [9.63, 3.33, 10.2], "O28": [9.07, 7.99, 10.2], "O29": [9.42, 5.86, 3.62], "O32": [10.22, 4.98, 1.3], "O33": [5.91, 0.82, 2.01], "O34": [3.16, 0.63, 7.97], "O35": [2.23, 9.18, 2.74], "O36": [4.86, 0.79, 10.73], "O38": [7.3, 3.0, 0.27], "O39": [1.49, 7.69, 7.32], "O42": [6.12, 8.58, 6.14], "O43": [0.57, 2.79, 1.44], "O47": [8.0, 12.07, 10.91], "O48": [3.05, 2.97, 0.38], "O50": [3.16, 7.25, 0.52], "O52": [5.9, 0.73, 8.15], "O55": [1.66, 5.08, 0.74], "O56": [2.46, 9.38, 5.44], "O57": [8.88, 2.89, 6.68], "O60": [7.98, 2.12, 8.89], "O64": [9.57, 1.17, 12.56], "O67": [9.74, 0.61, 8.06], "O68": [6.37, 5.81, -0.01], "O70": [7.34, 5.11, 2.3], "O72": [10.23, 10.45, 0.58], "O74": [0.59, 10.67, 4.19], "O75": [8.06, 10.36, 1.81], "O77": [0.33, 5.57, 3.2], "O81": [7.71, 7.66, 1.58], "O83": [10.6, 7.58, 1.92], "O87": [5.05, 3.72, 2.06], "O88": [4.76, 0.11, 5.86], "O89": [3.9, 7.63, 6.41], "Si90": [9.49, 8.52, 8.73], "Si94": [10.61, 6.05, 2.43], "Si95": [9.12, 11.52, 1.06], "Si97": [4.61, 0.08, 7.49], "Si99": [2.13, 10.2, 3.99], "Si101": [1.94, 1.69, 7.97], "Si104": [7.95, 3.35, 9.9], "Si105": [1.94, 3.65, 1.46], "Si107": [2.37, 7.83, 6.03]}}, {"charge": "+1", "unpaired_electrons": 1, "carriers": "on or beside the defect", "formation_energy_in_hse06_ev": 2.97, "formation_energy_in_r2scan_ev": 3.86, "correction_included_in_hse06_ev": 0.12, "shortest_new_or_shortened_unbridged_contacts_between_the_films_cations": ["Hf6–Si95 at 3.29 Å"], "atoms_with_most_spin": [{"atom": "Si95", "spin": 0.55, "from_where_the_vacancy_was_made_angstrom": 1.6, "bonds": "O at 1.59, O at 1.62, O at 1.63, Hf at 3.29 Å"}, {"atom": "Hf6", "spin": 0.13, "from_where_the_vacancy_was_made_angstrom": 2.1, "bonds": "O at 1.92, O at 1.92, O at 2.07, O at 2.08, O at 2.77, Si at 3.29 Å"}], "unpaired_electrons_tried_in_either_method": [1], "starts": {"HSE06": 1, "r²SCAN": 15}, "largest_force_ev_per_angstrom": 0.037, "relaxed_positions_of_atoms_that_moved_over_0.15_angstrom": {"O29": [9.34, 5.75, 3.57], "O32": [10.15, 5.2, 1.2], "O72": [10.32, 10.55, 0.94], "O76": [9.22, 3.14, 2.83], "Si106": [8.35, 4.48, 3.34]}}, {"charge": "0", "unpaired_electrons": 0, "carriers": "on or beside the defect", "lowest_of_the_charges_tried_at_fermi_levels": "above 3.37 eV and below 5.37 eV", "formation_energy_in_hse06_ev": 5.65, "formation_energy_in_r2scan_ev": 5.84, "shortest_new_or_shortened_unbridged_contacts_between_the_films_cations": ["Hf6–Si95 at 2.93 Å"], "unpaired_electrons_tried_in_either_method": [0, 2], "starts": {"HSE06": 1, "r²SCAN": 18}, "largest_force_ev_per_angstrom": 0.034, "relaxed_positions_of_atoms_that_moved_over_0.15_angstrom": {"O29": [9.34, 5.77, 3.59], "O32": [10.08, 5.11, 1.23], "O72": [10.29, 10.62, 0.87], "O76": [9.23, 3.13, 2.91], "Si95": [9.82, 12.14, 0.45]}}, {"charge": "−1", "unpaired_electrons": 1, "carriers": "on or beside the defect", "formation_energy_in_hse06_ev": 11.55, "formation_energy_in_r2scan_ev": 10.87, "correction_included_in_hse06_ev": 0.23, "shortest_new_or_shortened_unbridged_contacts_between_the_films_cations": ["Hf6–Si95 at 2.94 Å"], "atoms_with_most_spin": [{"atom": "Hf11", "spin": 0.34, "from_where_the_vacancy_was_made_angstrom": 3.9, "bonds": "O at 1.96, O at 2.09, O at 2.17, O at 2.19, O at 2.21, O at 2.37, O at 2.62 Å"}, {"atom": "Hf6", "spin": 0.26, "from_where_the_vacancy_was_made_angstrom": 2.0, "bonds": "O at 1.95, O at 2.01, O at 2.09, O at 2.15, Si at 2.94 Å"}, {"atom": "O27", "spin": 0.1, "from_where_the_vacancy_was_made_angstrom": 3.3, "bonds": "Si at 1.63, Hf at 2.09, Hf at 2.19 Å"}], "other_minima": [{"uncorrected_energy_over_this_in_hse06_ev": -0.45, "unpaired_electrons": 1, "carriers": "some trapped elsewhere in the film"}], "unpaired_electrons_tried_in_either_method": [1], "starts": {"HSE06": 2, "r²SCAN": 18}, "largest_force_ev_per_angstrom": 0.03, "relaxed_positions_of_atoms_that_moved_over_0.15_angstrom": {"Hf6": [10.38, 3.12, 0.96], "Hf11": [10.36, 2.31, 8.66], "Hf14": [5.48, 2.32, 0.58], "O27": [9.54, 3.73, 10.11], "O29": [9.37, 5.74, 3.52], "O32": [10.26, 5.11, 1.18], "O38": [7.27, 2.97, 0.13], "O41": [7.35, 4.5, 8.79], "O43": [0.6, 2.88, 1.53], "O44": [7.82, 3.84, 4.6], "O57": [8.81, 2.92, 6.64], "O64": [10.51, 0.57, 10.02], "O70": [7.3, 4.93, 2.19], "O72": [10.25, 10.6, 1.02], "O76": [9.26, 3.1, 2.8], "Si94": [10.54, 6.11, 2.4], "Si95": [9.81, 12.11, 0.52], "Si104": [7.98, 3.39, 9.8], "Si106": [8.41, 4.46, 3.23]}}, {"charge": "−2", "unpaired_electrons": 0, "carriers": "on or beside the defect", "lowest_of_the_charges_tried_at_fermi_levels": "above 5.37 eV", "formation_energy_in_hse06_ev": 16.38, "formation_energy_in_r2scan_ev": 14.9, "correction_included_in_hse06_ev": 0.78, "shortest_new_or_shortened_unbridged_contacts_between_the_films_cations": ["Hf6–Si104 at 2.80 Å", "Hf6–Si95 at 3.00 Å"], "unpaired_electrons_tried_in_either_method": [0], "starts": {"HSE06": 1, "r²SCAN": 17}, "largest_force_ev_per_angstrom": 0.041, "relaxed_positions_of_atoms_that_moved_over_0.15_angstrom": {"Hf6": [10.36, 3.27, 0.79], "Hf9": [5.7, 5.42, 9.15], "Hf14": [5.12, 2.24, 0.51], "O21": [11.49, 3.56, 7.25], "O22": [0.88, 6.94, 9.94], "O23": [1.83, 2.26, 6.21], "O24": [0.96, 4.62, 5.35], "O27": [10.92, 3.36, 9.99], "O29": [9.34, 5.78, 3.53], "O32": [10.2, 5.24, 1.14], "O33": [5.84, 0.81, 1.95], "O34": [3.36, 0.86, 7.85], "O36": [4.76, 0.56, 10.69], "O38": [6.83, 2.66, -0.1], "O39": [1.4, 7.71, 7.44], "O43": [0.54, 2.86, 1.63], "O44": [7.85, 3.84, 4.67], "O50": [3.07, 7.33, 0.43], "O51": [4.67, 3.61, 9.69], "O53": [11.19, 2.56, 4.82], "O55": [1.61, 5.17, 0.86], "O60": [8.42, 2.15, 9.04], "O62": [2.99, 5.42, 9.75], "O65": [5.6, 7.37, 8.85], "O70": [7.25, 4.93, 2.28], "O71": [1.76, 6.97, 4.84], "O72": [10.23, 10.65, 0.95], "O76": [9.26, 3.15, 2.83], "O77": [0.23, 5.73, 3.13], "O82": [2.28, 3.08, 8.66], "O86": [7.55, 0.92, 4.55], "Si92": [3.08, 3.79, 9.81], "Si95": [9.81, 12.19, 0.44], "Si100": [0.51, 3.18, 5.9], "Si103": [2.09, 6.33, 10.79], "Si104": [8.06, 3.37, 10.14], "Si106": [8.4, 4.47, 3.28]}}]}